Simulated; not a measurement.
{"formula": "ZnGa2GeN4", "space_group": "I-42m", "property": "Seebeck coefficient against doping and temperature", "of": {"carriers": "electrons"}, "method": {"name": "Boltzmann equation at a constant relaxation time, on HSE06's bands with spin–orbit coupling, as our own script fitted them to its levels and r²SCAN's", "program": "The DFT code and BoltzTraP2 26.3.1"}, "notes": ["BoltzTraP2 interpolated the bands from 187 k-points that symmetry leaves distinct, and misses further points near the edges by about 1 meV.", "Each mass is that of one parabolic band with as many electrons and the same conductivity or Seebeck coefficient.", "The values without an axis are for grains of all orientations side by side.", "While one sign of carrier conducts, the coefficient depends on how the relaxation time changes with energy, and not on its length. The second set of values has scattering in proportion to the density of states, which in doped crystals missed measurements by more, nearly always falling short, and sometimes had the wrong sign.", "The highest power factor is sought among the dopings of 10¹⁷ to 10²¹ per cm³ that give the coefficient the carriers' own sign, and leave the Fermi level within 0.5 eV of the gap.", "Doping only moves the Fermi level in the static crystal's bands, which is crude at 10²¹ per cm³. Phonon drag and polarons are left out, and whether the crystal can be so doped or so heated isn't calculated.", "The remaining notes are on the crystal's structure and ground state.", "The gap in r²SCAN is typically 20 to 30% too narrow, by our tests."], "caution": "Some of these results are doubtful; see the notes after them.", "structure": {"cell": {"a": 4.524, "c": 8.867}, "sites": [["Zn", "2a", 0, 0, 0], ["Ga", "4d", 0, 0.5, 0.25], ["Ge", "2b", 0, 0, 0.5], ["N", "8i", 0.234, 0.234, 0.3748]], "relaxed_in": "r²SCAN", "starting_structure": "a calculated one from the Alexandria database"}, "values": {"net_doping_per_cm3": [1e+18, 1e+19, 1e+20, 1e+21], "seebeck_coefficient_microvolt_per_K": {"300 K": [-290, -118, -31, null], "600 K": [-380, -193, -61, null], "900 K": [-435, -243, -89, null]}, "seebeck_coefficient_with_scattering_by_density_of_states_microvolt_per_K": {"300 K": [-242, -83, -14, null], "600 K": [-329, -146, -31, null], "900 K": [-381, -191, -49, null]}, "seebeck_coefficient_by_axis_microvolt_per_K": {"a": {"300 K": [-290, -118, -31, null], "600 K": [-380, -193, -61, null], "900 K": [-435, -243, -89, null]}, "c": {"300 K": [-290, -118, -31, null], "600 K": [-380, -193, -61, null], "900 K": [-435, -242, -89, null]}}, "conductivity_over_relaxation_time_1e18_per_ohm_m_s": {"300 K": [0.13, 1.3, 11, null], "600 K": [0.13, 1.3, 11, null], "900 K": [0.12, 1.2, 11, null]}, "conductivity_over_relaxation_time_by_axis_1e18_per_ohm_m_s": {"a": {"300 K": [0.13, 1.3, 11, null], "600 K": [0.13, 1.2, 11, null], "900 K": [0.12, 1.2, 11, null]}, "c": {"300 K": [0.14, 1.3, 11, null], "600 K": [0.13, 1.3, 11, null], "900 K": [0.12, 1.2, 11, null]}}, "fermi_level_above_the_conduction_band_bottom_eV": {"300 K": [-0.02, 0.07, 0.34, null], "600 K": [-0.1, 0.04, 0.34, null], "900 K": [-0.2, 0.0, 0.32, null]}, "conductivity_mass_in_electron_masses": {"300 K": [0.21, 0.22, 0.26, null], "600 K": [0.22, 0.22, 0.26, null], "900 K": [0.23, 0.23, 0.27, null]}, "seebeck_mass_in_electron_masses": {"300 K": [0.2, 0.21, 0.22, null], "600 K": [0.21, 0.21, 0.22, null], "900 K": [0.21, 0.21, 0.23, null]}, "highest_power_factor_over_relaxation_time_1e10_W_per_m_K2_s": {"300 K": 1.8, "600 K": 5.1, "900 K": 9.1}, "doping_at_that_power_factor_per_cm3": {"300 K": 8e+18, "600 K": 2e+19, "900 K": 4e+19}, "seebeck_coefficient_at_that_power_factor_microvolt_per_K": {"300 K": -130, "600 K": -136, "900 K": -134}, "gap_of_these_bands_eV": 2.99}, "ground_state": {"method": "r²SCAN", "program": "dft", "energy_above_hull_meV_per_atom": 6, "magnetic_order": "none"}, "notes_on_the_results": {"notes": ["The bands are r²SCAN's, corrected by a fit to HSE06's own levels at 46 k-points. Near the edges the fit misses a point that is left out of it by about 2 meV, on average.", "The bands have a gap of 2.99 eV, against a gap of 2.09 eV in r²SCAN with spin–orbit coupling.", "Within 0.3 eV of their bottom, the conduction bands have minima at Γ (one valley).", "A null Seebeck coefficient at one doping is where the Fermi level would lie over 0.5 eV beyond the gap, which wasn't calculated."], "on_the_method": {"known_error": "In our only tests with gaps over 1 eV in r²SCAN, on three oxides and TiCoSb, whose gaps reach 2.2 eV, it fell short of all 14 measured coefficients, typically by a third."}}, "run_times": {"this_property": ["r²SCAN+SOC single point with band energies, 3 runs (8 atoms, 5×5×5 k-mesh): from 9 s (bands at 50 k-points) to 15 s (bands at 102 k-points) on 16 vCPUs (AMD EPYC), summing to 33 s.", "r²SCAN+SOC single point with band energies, 2 runs (8 atoms, 5×5×5 k-mesh): 17 s (bands at 12 k-points) and 20 s (bands at 7 k-points) on 4 vCPUs (AMD EPYC).", "Gaussian-process model of a hybrid's correction to the bands, 3 runs: 1 to 2 s each on 4 vCPUs (AMD EPYC), summing to 4 s.", "HSE06+SOC single point with band energies, 2 runs (8 atoms, 75 k-points, light settings): 77 s (bands at 15 k-points) and 81 s (bands at 19 k-points) on 16 vCPUs (AMD EPYC).", "BoltzTraP2, band interpolation and Boltzmann transport (8 atoms, 10 bands, 187 irreducible k-points): 17 s on 4 vCPUs (AMD EPYC).", "BoltzTraP2, band interpolation and search for valleys (8 atoms, 10 bands, 187 irreducible k-points): 19 s on 4 vCPUs (AMD EPYC).", "Together these used 56 vCPU-minutes."]}}